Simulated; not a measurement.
{"formula": "FePd2", "space_group": "I4/mmm", "property": "orbital make-up of the electronic states", "method": {"name": "r²SCAN, with Löwdin's projections of the states", "program": "our DFT code", "known_error": "In our tests on 61 crystals, our DFT code and VASP agreed within 0.05 eV on a centre and 1 point on a share nine times in ten, but another choice of orbitals often changes a share by 10 to 60% of itself, and typically moves a centre by 0.1 eV, or by 0.3 for an early metal's d and 0.7 for a metal's p."}, "notes": ["Our DFT code projects the states on free atoms' orbitals, made orthogonal by Löwdin's method, and our own script averages over energy, so counts and shares are approximate.", "A shell's centre is the mean energy of the middle 80% of its filled states, over all its element's atoms, and its marks are the means around their 10% and 90% points. Its count includes its share of the bonds, so a formally empty shell has one too.", "Energies are from the Fermi level, and states are counted down to −12 eV. A shell may have gaps between its marks, so its centre is a mean and needn't be a level. Weight in a distant band can pull a mark far out, and the centre too.", "Densities of states are of both spins, and are converged to about 5%, except beside narrow peaks and in dips. Those at the Fermi level are averaged over about 0.1 eV, so beside a steep edge they take in its tail.", "The rest of the states lies in shells that aren't named, such as most elements' outer s, or in no orbital, as between the atoms. Most metals' empty p shells aren't projected on, so their neighbours' counts and shares take in part of that weight.", "The remaining notes are on the crystal's structure and ground state.", "r²SCAN puts the magnetic metals Cr, Fe and Co too low in energy beside many of their compounds, so one that has been made can seem unstable, most of all where that element is among its competing phases.", "r²SCAN can give a metal moments that are too large, or that the real one lacks, and can choose the wrong order."], "caution": "The crystal's structure or ground state is in some doubt; see the notes after the results.", "structure": {"cell": {"a": 2.901, "c": 10.236}, "sites": [["Fe", "2a", 0, 0, 0], ["Pd", "4e", 0, 0, 0.3462]], "relaxed_in": "r²SCAN", "starting_structure": "a calculated one from the Alexandria database"}, "values": {"filled_shells": {"Fe 3d": {"electrons_per_atom": 6.4, "centre_eV": -3.95, "lower_mark_eV": -5.6, "upper_mark_eV": -1.3}, "Pd 4d": {"electrons_per_atom": 9.4, "centre_eV": -3.1, "lower_mark_eV": -5.1, "upper_mark_eV": -1.3}}, "states_at_the_fermi_level_per_eV_per_atom": 0.49, "mean_states_per_eV_per_atom_in_ranges_from_the_fermi_level": {"−1.5 to 0 eV": 0.88, "−0.3 to 0 eV": 0.45, "0 to 0.3 eV": 0.66, "0 to 1.5 eV": 0.93}, "shares_at_the_fermi_level_percent": {"Fe 3d": 43, "Pd 4d": 32, "the rest": 25}, "states_at_the_fermi_level_per_eV_per_atom_of_its_element": {"Fe 3d": 0.63, "Pd 4d": 0.24}}, "ground_state": {"method": "r²SCAN", "program": "our DFT code", "energy_above_hull_meV_per_atom": 5, "magnetic_order": "ferromagnetic"}, "notes_on_the_results": {"notes": ["Within 1.5 eV of the Fermi level the density of states, per eV and atom and averaged over about 0.1 eV, is highest (1.77) at −1.30 eV. Within 1.5 eV of the Fermi level it is lowest (0.42) at −0.10 eV.", "The remaining notes are on the crystal's structure and ground state.", "The crystal's relaxation moved far from the starting structure.", "Started from a learned potential's guess instead, DFT relaxes the crystal into another form, with space group I4/mmm and 14.15 Å³ per atom, which is 7 meV per atom lower.", "The crystal lies 5 meV per atom above another structure of this formula, one from Alexandria in space group I4/mmm too, with much the same sites."]}, "run_times": {"this_property": ["Our DFT code, r²SCAN single point with density of states (3 atoms, 13×13×13 k-mesh, 23×23×23 k-mesh for the density of states, spin-polarised): 23 s on 16 vCPUs (AMD EPYC)."]}}